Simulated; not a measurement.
{"material": "amorphous Ta₂Zr₂O₉ on 4H-SiC", "family": "amorphous insulators on GaN and silicon carbide", "design": {"channel": "4H-SiC", "host": "Zr", "guest": "Ta", "share": 0.5, "nitrogen": 0}, "what": "one periodic stack of amorphous Ta₂Zr₂O₉ and 4H-SiC(0001), with two interfaces", "formula": "Ta14Zr14C120H24O75Si120", "method": "Quenched from the melt with the learned potential PET-MAD, and partly relaxed in r²SCAN with the channel's inner planes held. The barriers use this stack's line-up, HSE06 edges for the channel, and dielectric-dependent PBE0 edges for the vibrating glass. The channel is two mirrored halves, whose backs are capped with hydrogen and face each other across a gap.", "check_against_measurements": {"summary": "Barriers for holes were compared with 18 photoemission values from three groups, mostly of simple oxides on GaN. A change of insulator within one group's values was 0.63 eV off, against 1.03 eV for predicting no change, but among the metal oxides alone it was hardly better than predicting no change. Barriers for electrons failed the same check (1.6 eV off, no better than no change), and oxynitrides, the interface's own dipole and the other properties are unchecked.", "properties": {"barrier for holes": {"bar": "missed, with an error in a change of 0.63 eV, where 0.5 was allowed and predicting no change gives 1.03", "least_change_taken_as_resolved": "0.65 eV"}}, "failed": {"barrier for electrons": "an error in a change of 1.63 eV, against a bar of 0.50 and 1.60 for predicting no change"}}, "known_limit": "Against 12 measured cases on GaN and SiC, ten of this method's conduction edges were within about 0.8 eV, as often high as low. MgO's was about 3 eV too low, and that of an oxide of Al and Ti 1.5 eV too high. So a change in the barrier for electrons between insulators was no better than predicting none.", "caveats": ["By our own rule, a cell is partly crystallised if its cations' strongest Bragg peak is over half a perfect crystal's. Glassy ones have 0.15 to 0.4 of it, and some lie between.", "The hybrid's gaps of these glasses can miss those of real films by about 2 eV either way. Silica's is 9.9 eV against a measured 8.9 (Afanas'ev and Stesmans, 2000), and MgO's barriers on GaN are 2.3 eV for holes and 0.1 for electrons, against a measured 1.2 and 2.8 (Supardan and colleagues, 2019)."], "quench_ps": 13.8, "partly_crystallised": false, "strongest_bragg_peak_of_the_cations": 0.318, "barriers_ev": {"electrons": 0.704, "holes": 1.714}, "r2scan_gap_at_one_k_point_ev": 1.795, "largest_force_left_ev_angstrom": 0.112, "structure_from_learned_potential": {"lattice_angstrom": [[9.228, 5.328, 0.0], [-9.228, 5.328, 0.0], [0.0, 0.0, 43.914]], "sites_fractional": [["Si", 0.0033, 0.5078, 0.6254], ["Si", 0.1721, 0.8396, 0.6237], ["Si", 0.0012, 0.0045, 0.6237], ["Si", 0.1675, 0.3351, 0.6245], ["Si", 0.3358, 0.6685, 0.6247], ["Si", 0.3342, 0.1678, 0.6247], ["Si", 0.5028, 0.5035, 0.6251], ["Si", 0.6651, 0.8347, 0.624], ["Si", 0.5011, 0.0035, 0.6241], ["Si", 0.6663, 0.3355, 0.6251], ["Si", 0.8359, 0.6707, 0.6243], ["Si", 0.8374, 0.1709, 0.6251], ["C", 0.1707, 0.6706, 0.61], ["C", 0.3361, 0.004, 0.609], ["C", 0.168, 0.1692, 0.61], ["C", 0.3353, 0.5014, 0.6106], ["C", 0.5004, 0.8355, 0.6101], ["C", 0.5011, 0.3365, 0.6104], ["C", 0.6686, 0.6694, 0.61], ["C", 0.8325, 0.0019, 0.61], ["C", 0.6702, 0.1708, 0.6108], ["C", 0.8335, 0.5026, 0.6107], ["C", 0.0016, 0.8367, 0.6101], ["C", 0.0021, 0.3384, 0.6106], ["Si", 0.1676, 0.6672, 0.567], ["Si", 0.3337, 0.0006, 0.5666], ["Si", 0.167, 0.167, 0.5669], ["Si", 0.3335, 0.5, 0.5672], ["Si", 0.4998, 0.8336, 0.5669], ["Si", 0.5002, 0.334, 0.5672], ["Si", 0.667, 0.6669, 0.5669], ["Si", 0.8329, 0.0003, 0.5669], ["Si", 0.6675, 0.1677, 0.5673], ["Si", 0.8331, 0.5002, 0.5672], ["Si", 0.0001, 0.8338, 0.5669], ["Si", 0.0002, 0.3344, 0.5673], ["C", 0.1667, 0.5, 0.5525], ["C", 0.3333, 0.8333, 0.5525], ["C", 0.1667, 1.0, 0.5525], ["C", 0.3333, 0.3333, 0.5525], ["C", 0.5, 0.6667, 0.5525], ["C", 0.5, 0.1667, 0.5525], ["C", 0.6667, 0.5, 0.5525], ["C", 0.8333, 0.8333, 0.5525], ["C", 0.6667, 1.0, 0.5525], ["C", 0.8333, 0.3333, 0.5525], ["C", 0.0, 0.6667, 0.5525], ["C", 0.0, 0.1667, 0.5525], ["Si", 0.1667, 0.5, 0.5094], ["Si", 0.3333, 0.8333, 0.5094], ["Si", 0.1667, 1.0, 0.5094], ["Si", 0.3333, 0.3333, 0.5094], ["Si", 0.5, 0.6667, 0.5094], ["Si", 0.5, 0.1667, 0.5094], ["Si", 0.6667, 0.5, 0.5094], ["Si", 0.8333, 0.8333, 0.5094], ["Si", 0.6667, 1.0, 0.5094], ["Si", 0.8333, 0.3333, 0.5094], ["Si", 0.0, 0.6667, 0.5094], ["Si", 0.0, 0.1667, 0.5094], ["C", 0.1667, 0.6667, 0.495], ["C", 0.3333, 0.0, 0.495], ["C", 0.1667, 0.1667, 0.495], ["C", 0.3333, 0.5, 0.495], ["C", 0.5, 0.8333, 0.495], ["C", 0.5, 0.3333, 0.495], ["C", 0.6667, 0.6667, 0.495], ["C", 0.8333, 0.0, 0.495], ["C", 0.6667, 0.1667, 0.495], ["C", 0.8333, 0.5, 0.495], ["C", 0.0, 0.8333, 0.495], ["C", 0.0, 0.3333, 0.495], ["Si", 0.1667, 0.6667, 0.452], ["Si", 0.3333, 0.0, 0.452], ["Si", 0.1667, 0.1667, 0.452], ["Si", 0.3333, 0.5, 0.452], ["Si", 0.5, 0.8333, 0.452], ["Si", 0.5, 0.3333, 0.452], ["Si", 0.6667, 0.6667, 0.452], ["Si", 0.8333, 0.0, 0.452], ["Si", 0.6667, 0.1667, 0.452], ["Si", 0.8333, 0.5, 0.452], ["Si", 0.0, 0.8333, 0.452], ["Si", 0.0, 0.3333, 0.452], ["C", 1.0, 0.5, 0.4378], ["C", 0.1667, 0.8333, 0.4378], ["C", 0.0, 0.0, 0.4378], ["C", 0.1667, 0.3333, 0.4378], ["C", 0.3333, 0.6667, 0.4378], ["C", 0.3333, 0.1667, 0.4378], ["C", 0.5, 0.5, 0.4378], ["C", 0.6667, 0.8333, 0.4378], ["C", 0.5, 1.0, 0.4378], ["C", 0.6667, 0.3333, 0.4378], ["C", 0.8333, 0.6667, 0.4378], ["C", 0.8333, 0.1667, 0.4378], ["Si", 1.0, 0.5, 0.3947], ["Si", 0.1667, 0.8333, 0.3947], ["Si", 0.0, 0.0, 0.3947], ["Si", 0.1667, 0.3333, 0.3947], ["Si", 0.3333, 0.6667, 0.3947], ["Si", 0.3333, 0.1667, 0.3947], ["Si", 0.5, 0.5, 0.3947], ["Si", 0.6667, 0.8333, 0.3947], ["Si", 0.5, 1.0, 0.3947], ["Si", 0.6667, 0.3333, 0.3947], ["Si", 0.8333, 0.6667, 0.3947], ["Si", 0.8333, 0.1667, 0.3947], ["C", 0.1667, 0.6667, 0.3803], ["C", 0.3333, 0.0, 0.3803], ["C", 0.1667, 0.1667, 0.3803], ["C", 0.3333, 0.5, 0.3803], ["C", 0.5, 0.8333, 0.3803], ["C", 0.5, 0.3333, 0.3803], ["C", 0.6667, 0.6667, 0.3803], ["C", 0.8333, 0.0, 0.3803], ["C", 0.6667, 0.1667, 0.3803], ["C", 0.8333, 0.5, 0.3803], ["C", 0.0, 0.8333, 0.3803], ["C", 0.0, 0.3333, 0.3803], ["H", 0.1667, 0.6667, 0.356], ["H", 0.3333, 0.0, 0.356], ["H", 0.1667, 0.1667, 0.356], ["H", 0.3333, 0.5, 0.356], ["H", 0.5, 0.8333, 0.356], ["H", 0.5, 0.3333, 0.356], ["H", 0.6667, 0.6667, 0.356], ["H", 0.8333, 0.0, 0.356], ["H", 0.6667, 0.1667, 0.356], ["H", 0.8333, 0.5, 0.356], ["H", 0.0, 0.8333, 0.356], ["H", 0.0, 0.3333, 0.356], ["Si", 0.9967, 0.503, 0.0002], ["Si", 0.1651, 0.8415, 0.9989], ["Si", 0.9989, 0.0015, 0.0009], ["Si", 0.1657, 0.3348, 0.9984], ["Si", 0.3333, 0.6703, 0.0077], ["Si", 0.3343, 0.1726, 0.9994], ["Si", 0.5016, 0.5017, 0.9993], ["Si", 0.6645, 0.8311, 0.9995], ["Si", 0.5005, 0.0084, 0.9995], ["Si", 0.6684, 0.3366, 0.9992], ["Si", 0.8314, 0.6683, 0.0005], ["Si", 0.8269, 0.1638, 0.9965], ["C", 0.1662, 0.6713, 0.0135], ["C", 0.3324, 0.0046, 0.0137], ["C", 0.1675, 0.1713, 0.0142], ["C", 0.3331, 0.5017, 0.0138], ["C", 0.5, 0.8383, 0.0139], ["C", 0.5011, 0.3362, 0.0139], ["C", 0.6647, 0.6665, 0.0147], ["C", 0.8298, 0.0005, 0.0135], ["C", 0.6676, 0.1704, 0.0142], ["C", 0.832, 0.5021, 0.0149], ["C", 0.9981, 0.8337, 0.015], ["C", 0.9981, 0.3336, 0.0118], ["Si", 0.1659, 0.6677, 0.0578], ["Si", 0.3331, 0.0016, 0.0569], ["Si", 0.1668, 0.1675, 0.0571], ["Si", 0.3333, 0.4994, 0.0578], ["Si", 0.5008, 0.8351, 0.0579], ["Si", 0.5007, 0.3337, 0.057], ["Si", 0.6669, 0.6665, 0.0574], ["Si", 0.8326, 0.0003, 0.0567], ["Si", 0.6673, 0.1679, 0.0569], ["Si", 0.8324, 0.4998, 0.0574], ["Si", 0.9996, 0.8334, 0.0574], ["Si", 0.9987, 0.3321, 0.0562], ["C", 0.1667, 0.5, 0.0715], ["C", 0.3333, 0.8333, 0.0715], ["C", 0.1667, 1.0, 0.0715], ["C", 0.3333, 0.3333, 0.0715], ["C", 0.5, 0.6667, 0.0715], ["C", 0.5, 0.1667, 0.0715], ["C", 0.6667, 0.5, 0.0715], ["C", 0.8333, 0.8333, 0.0715], ["C", 0.6667, 1.0, 0.0715], ["C", 0.8333, 0.3333, 0.0715], ["C", 0.0, 0.6667, 0.0715], ["C", 0.0, 0.1667, 0.0715], ["Si", 0.1667, 0.5, 0.1147], ["Si", 0.3333, 0.8333, 0.1147], ["Si", 0.1667, 1.0, 0.1147], ["Si", 0.3333, 0.3333, 0.1147], ["Si", 0.5, 0.6667, 0.1147], ["Si", 0.5, 0.1667, 0.1147], ["Si", 0.6667, 0.5, 0.1147], ["Si", 0.8333, 0.8333, 0.1147], ["Si", 0.6667, 1.0, 0.1147], ["Si", 0.8333, 0.3333, 0.1147], ["Si", 0.0, 0.6667, 0.1147], ["Si", 0.0, 0.1667, 0.1147], ["C", 0.1667, 0.6667, 0.129], ["C", 0.3333, 0.0, 0.129], ["C", 0.1667, 0.1667, 0.129], ["C", 0.3333, 0.5, 0.129], ["C", 0.5, 0.8333, 0.129], ["C", 0.5, 0.3333, 0.129], ["C", 0.6667, 0.6667, 0.129], ["C", 0.8333, 0.0, 0.129], ["C", 0.6667, 0.1667, 0.129], ["C", 0.8333, 0.5, 0.129], ["C", 0.0, 0.8333, 0.129], ["C", 0.0, 0.3333, 0.129], ["Si", 0.1667, 0.6667, 0.172], ["Si", 0.3333, 0.0, 0.172], ["Si", 0.1667, 0.1667, 0.172], ["Si", 0.3333, 0.5, 0.172], ["Si", 0.5, 0.8333, 0.172], ["Si", 0.5, 0.3333, 0.172], ["Si", 0.6667, 0.6667, 0.172], ["Si", 0.8333, 0.0, 0.172], ["Si", 0.6667, 0.1667, 0.172], ["Si", 0.8333, 0.5, 0.172], ["Si", 0.0, 0.8333, 0.172], ["Si", 0.0, 0.3333, 0.172], ["C", 1.0, 0.5, 0.1862], ["C", 0.1667, 0.8333, 0.1862], ["C", 0.0, 0.0, 0.1862], ["C", 0.1667, 0.3333, 0.1862], ["C", 0.3333, 0.6667, 0.1862], ["C", 0.3333, 0.1667, 0.1862], ["C", 0.5, 0.5, 0.1862], ["C", 0.6667, 0.8333, 0.1862], ["C", 0.5, 1.0, 0.1862], ["C", 0.6667, 0.3333, 0.1862], ["C", 0.8333, 0.6667, 0.1862], ["C", 0.8333, 0.1667, 0.1862], ["Si", 1.0, 0.5, 0.2293], ["Si", 0.1667, 0.8333, 0.2293], ["Si", 0.0, 0.0, 0.2293], ["Si", 0.1667, 0.3333, 0.2293], ["Si", 0.3333, 0.6667, 0.2293], ["Si", 0.3333, 0.1667, 0.2293], ["Si", 0.5, 0.5, 0.2293], ["Si", 0.6667, 0.8333, 0.2293], ["Si", 0.5, 1.0, 0.2293], ["Si", 0.6667, 0.3333, 0.2293], ["Si", 0.8333, 0.6667, 0.2293], ["Si", 0.8333, 0.1667, 0.2293], ["C", 0.1667, 0.6667, 0.2437], ["C", 0.3333, 0.0, 0.2437], ["C", 0.1667, 0.1667, 0.2437], ["C", 0.3333, 0.5, 0.2437], ["C", 0.5, 0.8333, 0.2437], ["C", 0.5, 0.3333, 0.2437], ["C", 0.6667, 0.6667, 0.2437], ["C", 0.8333, 0.0, 0.2437], ["C", 0.6667, 0.1667, 0.2437], ["C", 0.8333, 0.5, 0.2437], ["C", 0.0, 0.8333, 0.2437], ["C", 0.0, 0.3333, 0.2437], ["H", 0.1667, 0.6667, 0.2681], ["H", 0.3333, 0.0, 0.2681], ["H", 0.1667, 0.1667, 0.2681], ["H", 0.3333, 0.5, 0.2681], ["H", 0.5, 0.8333, 0.2681], ["H", 0.5, 0.3333, 0.2681], ["H", 0.6667, 0.6667, 0.2681], ["H", 0.8333, 0.0, 0.2681], ["H", 0.6667, 0.1667, 0.2681], ["H", 0.8333, 0.5, 0.2681], ["H", 0.0, 0.8333, 0.2681], ["H", 0.0, 0.3333, 0.2681], ["O", 0.7893, 0.6446, 0.7887], ["O", 0.1582, 0.8525, 0.9624], ["Zr", 0.6344, 0.6792, 0.9286], ["O", 0.121, 0.1428, 0.916], ["Ta", 0.011, 0.2165, 0.6916], ["Ta", 0.4517, 0.851, 0.8819], ["O", 0.6392, 0.8028, 0.9635], ["Ta", 0.3161, 0.7515, 0.8036], ["O", 0.5108, 0.379, 0.7731], ["O", 0.7745, 0.1245, 0.8318], ["O", 0.8764, 0.963, 0.7809], ["Zr", 0.4647, 0.1281, 0.691], ["O", 0.3565, 0.1573, 0.8377], ["O", 0.1388, 0.927, 0.8861], ["O", 0.7009, 0.5341, 0.9098], ["O", 0.8591, 0.1754, 0.6624], ["O", 0.4929, 0.8773, 0.8384], ["O", 0.4641, 0.9985, 0.9048], ["O", 0.4933, 0.3263, 0.7152], ["O", 0.6548, 0.3367, 0.6631], ["Zr", 0.9986, 0.4903, 0.7457], ["O", 0.4919, 0.4956, 0.962], ["O", 0.1446, 0.6595, 0.7231], ["O", 0.3789, 0.9465, 0.7813], ["O", 0.1627, 0.2083, 0.7209], ["O", 0.1573, 0.3252, 0.662], ["O", 0.6577, 0.8224, 0.6619], ["O", 0.7393, 0.8137, 0.829], ["O", 0.6814, 0.0855, 0.7757], ["Ta", 0.9132, 0.083, 0.9032], ["O", 0.9978, 0.35, 0.7147], ["O", 0.9962, 0.6943, 0.9133], ["Ta", 0.8189, 0.2604, 0.7973], ["O", 0.9994, 0.2791, 0.8898], ["O", 0.8209, 0.6604, 0.9628], ["O", 0.0082, 0.5326, 0.6617], ["O", 0.9341, 0.7307, 0.8439], ["O", 0.1595, 0.6055, 0.7818], ["Zr", 0.0351, 0.0056, 0.7484], ["O", 0.99, 0.0092, 0.661], ["O", 0.2464, 0.1443, 0.7669], ["O", 0.1739, 0.8435, 0.6605], ["O", 0.373, 0.5025, 0.7182], ["O", 0.7327, 0.0785, 0.8977], ["O", 0.3431, 0.196, 0.9617], ["O", 0.5026, 0.0126, 0.6608], ["O", 0.6238, 0.1283, 0.7209], ["O", 0.2547, 0.7261, 0.8827], ["O", 0.8073, 0.1519, 0.9596], ["O", 0.2113, 0.8169, 0.8293], ["Ta", 0.164, 0.412, 0.8099], ["O", 0.9822, 0.3779, 0.8278], ["O", 0.0067, 0.0019, 0.9649], ["Zr", 0.8361, 0.8594, 0.6898], ["O", 0.0858, 0.9971, 0.8261], ["O", 0.5169, 0.5206, 0.6628], ["Zr", 0.1822, 0.1248, 0.8643], ["O", 0.8559, 0.5322, 0.716], ["Zr", 0.2621, 0.0272, 0.8027], ["Ta", 0.5072, 0.9663, 0.7437], ["O", 0.3014, 0.5924, 0.8277], ["Ta", 0.8551, 0.5222, 0.9342], ["O", 0.3597, 0.2295, 0.8967], ["Ta", 0.3445, 0.3373, 0.7444], ["Zr", 0.6433, 0.1536, 0.9302], ["O", 0.3531, 0.6636, 0.6622], ["Ta", 0.0761, 0.7263, 0.869], ["O", 0.5087, 0.023, 0.9632], ["O", 0.9513, 0.0329, 0.8672], ["Ta", 0.9064, 0.8285, 0.8101], ["O", 0.4389, 0.4808, 0.9084], ["O", 0.6643, 0.6723, 0.7093], ["O", 0.1869, 0.2921, 0.8358], ["O", 0.6364, 0.2674, 0.8841], ["O", 0.9974, 0.318, 0.7751], ["O", 0.3396, 0.1627, 0.6614], ["O", 0.3554, 0.9759, 0.7231], ["Zr", 0.6698, 0.9301, 0.8091], ["O", 0.889, 0.0334, 0.7162], ["Zr", 0.0508, 0.9023, 0.9306], ["Zr", 0.5485, 0.3867, 0.8779], ["O", 0.9908, 0.5257, 0.9639], ["Ta", 0.6647, 0.4544, 0.8], ["Zr", 0.0444, 0.6971, 0.6911], ["O", 0.9916, 0.8505, 0.7151], ["Zr", 0.6729, 0.489, 0.6946], ["O", 0.8384, 0.3575, 0.9172], ["O", 0.9593, 0.5265, 0.8693], ["O", 0.0612, 0.8707, 0.7775], ["O", 0.8458, 0.8688, 0.9176], ["O", 0.5853, 0.479, 0.8363], ["O", 0.6809, 0.3444, 0.9616], ["Ta", 0.3147, 0.3162, 0.9331], ["O", 0.7124, 0.3273, 0.8238], ["O", 0.278, 0.4129, 0.7748], ["O", 0.5438, 0.7647, 0.9013], ["O", 0.1904, 0.3465, 0.9612], ["Ta", 0.4799, 0.6615, 0.6927], ["O", 0.4956, 0.8014, 0.7805], ["Zr", 0.8467, 0.306, 0.8689], ["O", 0.8077, 0.4098, 0.7727], ["O", 0.5071, 0.8178, 0.7182], ["O", 0.8389, 0.677, 0.6629]]}, "structure_after_r2scan": {"lattice_angstrom": [[9.228, 5.328, 0.0], [-9.228, 5.328, 0.0], [0.0, 0.0, 43.914]], "sites_fractional": [["Si", 0.0021, 0.5036, 0.6249], ["Si", 0.1709, 0.8356, 0.6239], ["Si", 0.9999, 0.0008, 0.6236], ["Si", 0.1665, 0.3313, 0.6242], ["Si", 0.3347, 0.6645, 0.6244], ["Si", 0.3334, 0.1641, 0.6245], ["Si", 0.5015, 0.4992, 0.6246], ["Si", 0.6638, 0.8307, 0.6238], ["Si", 0.5002, 0.9995, 0.6237], ["Si", 0.6651, 0.3315, 0.6247], ["Si", 0.8347, 0.6663, 0.624], ["Si", 0.8361, 0.1671, 0.6247], ["C", 0.1698, 0.6674, 0.6101], ["C", 0.3349, 0.0002, 0.609], ["C", 0.1671, 0.1657, 0.61], ["C", 0.334, 0.4978, 0.6104], ["C", 0.4994, 0.832, 0.61], ["C", 0.4999, 0.3328, 0.6102], ["C", 0.6677, 0.666, 0.6099], ["C", 0.8315, 0.9985, 0.61], ["C", 0.6692, 0.1672, 0.6106], ["C", 0.8325, 0.4989, 0.6105], ["C", 0.0009, 0.8335, 0.6103], ["C", 0.0013, 0.3352, 0.6104], ["Si", 0.1676, 0.6668, 0.5671], ["Si", 0.3334, 0.9999, 0.5667], ["Si", 0.1668, 0.1663, 0.5669], ["Si", 0.3332, 0.4993, 0.5671], ["Si", 0.4996, 0.833, 0.5668], ["Si", 0.4999, 0.3332, 0.5671], ["Si", 0.6669, 0.6663, 0.5668], ["Si", 0.8326, 0.9996, 0.5669], ["Si", 0.6674, 0.1671, 0.5672], ["Si", 0.8328, 0.4995, 0.5671], ["Si", 0.0, 0.8333, 0.567], ["Si", 0.0001, 0.3338, 0.5672], ["C", 0.1667, 0.5, 0.5525], ["C", 0.3333, 0.8333, 0.5525], ["C", 0.1667, 1.0, 0.5525], ["C", 0.3333, 0.3333, 0.5525], ["C", 0.5, 0.6667, 0.5525], ["C", 0.5, 0.1667, 0.5525], ["C", 0.6667, 0.5, 0.5525], ["C", 0.8333, 0.8333, 0.5525], ["C", 0.6667, 1.0, 0.5525], ["C", 0.8333, 0.3333, 0.5525], ["C", 0.0, 0.6667, 0.5525], ["C", 0.0, 0.1667, 0.5525], ["Si", 0.1667, 0.5, 0.5094], ["Si", 0.3333, 0.8333, 0.5094], ["Si", 0.1667, 1.0, 0.5094], ["Si", 0.3333, 0.3333, 0.5094], ["Si", 0.5, 0.6667, 0.5094], ["Si", 0.5, 0.1667, 0.5094], ["Si", 0.6667, 0.5, 0.5094], ["Si", 0.8333, 0.8333, 0.5094], ["Si", 0.6667, 1.0, 0.5094], ["Si", 0.8333, 0.3333, 0.5094], ["Si", 0.0, 0.6667, 0.5094], ["Si", 0.0, 0.1667, 0.5094], ["C", 0.1667, 0.6667, 0.495], ["C", 0.3333, 0.0, 0.495], ["C", 0.1667, 0.1667, 0.495], ["C", 0.3333, 0.5, 0.495], ["C", 0.5, 0.8333, 0.495], ["C", 0.5, 0.3333, 0.495], ["C", 0.6667, 0.6667, 0.495], ["C", 0.8333, 0.0, 0.495], ["C", 0.6667, 0.1667, 0.495], ["C", 0.8333, 0.5, 0.495], ["C", 0.0, 0.8333, 0.495], ["C", 0.0, 0.3333, 0.495], ["Si", 0.1667, 0.6667, 0.452], ["Si", 0.3333, 0.0, 0.452], ["Si", 0.1667, 0.1667, 0.452], ["Si", 0.3333, 0.5, 0.452], ["Si", 0.5, 0.8333, 0.452], ["Si", 0.5, 0.3333, 0.452], ["Si", 0.6667, 0.6667, 0.452], ["Si", 0.8333, 0.0, 0.452], ["Si", 0.6667, 0.1667, 0.452], ["Si", 0.8333, 0.5, 0.452], ["Si", 0.0, 0.8333, 0.452], ["Si", 0.0, 0.3333, 0.452], ["C", 1.0, 0.5, 0.4378], ["C", 0.1667, 0.8333, 0.4378], ["C", 0.0, 0.0, 0.4378], ["C", 0.1667, 0.3333, 0.4378], ["C", 0.3333, 0.6667, 0.4378], ["C", 0.3333, 0.1667, 0.4378], ["C", 0.5, 0.5, 0.4378], ["C", 0.6667, 0.8333, 0.4378], ["C", 0.5, 1.0, 0.4378], ["C", 0.6667, 0.3333, 0.4378], ["C", 0.8333, 0.6667, 0.4378], ["C", 0.8333, 0.1667, 0.4378], ["Si", 1.0, 0.5, 0.3947], ["Si", 0.1667, 0.8333, 0.3947], ["Si", 0.0, 0.0, 0.3947], ["Si", 0.1667, 0.3333, 0.3947], ["Si", 0.3333, 0.6667, 0.3947], ["Si", 0.3333, 0.1667, 0.3947], ["Si", 0.5, 0.5, 0.3947], ["Si", 0.6667, 0.8333, 0.3947], ["Si", 0.5, 1.0, 0.3947], ["Si", 0.6667, 0.3333, 0.3947], ["Si", 0.8333, 0.6667, 0.3947], ["Si", 0.8333, 0.1667, 0.3947], ["C", 0.1667, 0.6667, 0.3803], ["C", 0.3333, 0.0, 0.3803], ["C", 0.1667, 0.1667, 0.3803], ["C", 0.3333, 0.5, 0.3803], ["C", 0.5, 0.8333, 0.3803], ["C", 0.5, 0.3333, 0.3803], ["C", 0.6667, 0.6667, 0.3803], ["C", 0.8333, 0.0, 0.3803], ["C", 0.6667, 0.1667, 0.3803], ["C", 0.8333, 0.5, 0.3803], ["C", 0.0, 0.8333, 0.3803], ["C", 0.0, 0.3333, 0.3803], ["H", 0.1667, 0.6667, 0.356], ["H", 0.3333, 0.0, 0.356], ["H", 0.1667, 0.1667, 0.356], ["H", 0.3333, 0.5, 0.356], ["H", 0.5, 0.8333, 0.356], ["H", 0.5, 0.3333, 0.356], ["H", 0.6667, 0.6667, 0.356], ["H", 0.8333, 0.0, 0.356], ["H", 0.6667, 0.1667, 0.356], ["H", 0.8333, 0.5, 0.356], ["H", 0.0, 0.8333, 0.356], ["H", 0.0, 0.3333, 0.356], ["Si", 0.9968, 0.4997, 0.0002], ["Si", 0.1649, 0.8375, 0.999], ["Si", 0.9984, 0.9981, 0.0003], ["Si", 0.1651, 0.3318, 0.9982], ["Si", 0.3331, 0.6679, 0.0073], ["Si", 0.3339, 0.1694, 0.9995], ["Si", 0.5015, 0.4995, 0.9994], ["Si", 0.6642, 0.8285, 0.9993], ["Si", 0.4998, 0.0051, 0.9995], ["Si", 0.6676, 0.3333, 0.9994], ["Si", 0.8323, 0.6664, 0.0002], ["Si", 0.8265, 0.1607, 0.9965], ["C", 0.1658, 0.6683, 0.0136], ["C", 0.3321, 0.0018, 0.0136], ["C", 0.1666, 0.1681, 0.0138], ["C", 0.3325, 0.4994, 0.0136], ["C", 0.5, 0.8359, 0.0139], ["C", 0.5006, 0.3336, 0.0139], ["C", 0.6654, 0.6647, 0.0145], ["C", 0.8302, 0.9981, 0.0132], ["C", 0.6671, 0.1677, 0.0142], ["C", 0.8319, 0.4999, 0.0147], ["C", 0.9984, 0.8318, 0.0149], ["C", 0.9977, 0.3309, 0.0118], ["Si", 0.166, 0.6671, 0.0578], ["Si", 0.3329, 0.001, 0.0568], ["Si", 0.1664, 0.1668, 0.0569], ["Si", 0.3331, 0.4991, 0.0578], ["Si", 0.5007, 0.8345, 0.0578], ["Si", 0.5007, 0.3333, 0.057], ["Si", 0.6671, 0.6662, 0.0572], ["Si", 0.8326, 0.9996, 0.0565], ["Si", 0.6671, 0.1673, 0.0568], ["Si", 0.8323, 0.4994, 0.0573], ["Si", 0.9995, 0.833, 0.0573], ["Si", 0.9986, 0.3315, 0.0561], ["C", 0.1667, 0.5, 0.0715], ["C", 0.3333, 0.8333, 0.0715], ["C", 0.1667, 1.0, 0.0715], ["C", 0.3333, 0.3333, 0.0715], ["C", 0.5, 0.6667, 0.0715], ["C", 0.5, 0.1667, 0.0715], ["C", 0.6667, 0.5, 0.0715], ["C", 0.8333, 0.8333, 0.0715], ["C", 0.6667, 1.0, 0.0715], ["C", 0.8333, 0.3333, 0.0715], ["C", 0.0, 0.6667, 0.0715], ["C", 0.0, 0.1667, 0.0715], ["Si", 0.1667, 0.5, 0.1147], ["Si", 0.3333, 0.8333, 0.1147], ["Si", 0.1667, 1.0, 0.1147], ["Si", 0.3333, 0.3333, 0.1147], ["Si", 0.5, 0.6667, 0.1147], ["Si", 0.5, 0.1667, 0.1147], ["Si", 0.6667, 0.5, 0.1147], ["Si", 0.8333, 0.8333, 0.1147], ["Si", 0.6667, 1.0, 0.1147], ["Si", 0.8333, 0.3333, 0.1147], ["Si", 0.0, 0.6667, 0.1147], ["Si", 0.0, 0.1667, 0.1147], ["C", 0.1667, 0.6667, 0.129], ["C", 0.3333, 0.0, 0.129], ["C", 0.1667, 0.1667, 0.129], ["C", 0.3333, 0.5, 0.129], ["C", 0.5, 0.8333, 0.129], ["C", 0.5, 0.3333, 0.129], ["C", 0.6667, 0.6667, 0.129], ["C", 0.8333, 0.0, 0.129], ["C", 0.6667, 0.1667, 0.129], ["C", 0.8333, 0.5, 0.129], ["C", 0.0, 0.8333, 0.129], ["C", 0.0, 0.3333, 0.129], ["Si", 0.1667, 0.6667, 0.172], ["Si", 0.3333, 0.0, 0.172], ["Si", 0.1667, 0.1667, 0.172], ["Si", 0.3333, 0.5, 0.172], ["Si", 0.5, 0.8333, 0.172], ["Si", 0.5, 0.3333, 0.172], ["Si", 0.6667, 0.6667, 0.172], ["Si", 0.8333, 0.0, 0.172], ["Si", 0.6667, 0.1667, 0.172], ["Si", 0.8333, 0.5, 0.172], ["Si", 0.0, 0.8333, 0.172], ["Si", 0.0, 0.3333, 0.172], ["C", 1.0, 0.5, 0.1862], ["C", 0.1667, 0.8333, 0.1862], ["C", 0.0, 0.0, 0.1862], ["C", 0.1667, 0.3333, 0.1862], ["C", 0.3333, 0.6667, 0.1862], ["C", 0.3333, 0.1667, 0.1862], ["C", 0.5, 0.5, 0.1862], ["C", 0.6667, 0.8333, 0.1862], ["C", 0.5, 1.0, 0.1862], ["C", 0.6667, 0.3333, 0.1862], ["C", 0.8333, 0.6667, 0.1862], ["C", 0.8333, 0.1667, 0.1862], ["Si", 1.0, 0.5, 0.2293], ["Si", 0.1667, 0.8333, 0.2293], ["Si", 0.0, 0.0, 0.2293], ["Si", 0.1667, 0.3333, 0.2293], ["Si", 0.3333, 0.6667, 0.2293], ["Si", 0.3333, 0.1667, 0.2293], ["Si", 0.5, 0.5, 0.2293], ["Si", 0.6667, 0.8333, 0.2293], ["Si", 0.5, 1.0, 0.2293], ["Si", 0.6667, 0.3333, 0.2293], ["Si", 0.8333, 0.6667, 0.2293], ["Si", 0.8333, 0.1667, 0.2293], ["C", 0.1667, 0.6667, 0.2437], ["C", 0.3333, 0.0, 0.2437], ["C", 0.1667, 0.1667, 0.2437], ["C", 0.3333, 0.5, 0.2437], ["C", 0.5, 0.8333, 0.2437], ["C", 0.5, 0.3333, 0.2437], ["C", 0.6667, 0.6667, 0.2437], ["C", 0.8333, 0.0, 0.2437], ["C", 0.6667, 0.1667, 0.2437], ["C", 0.8333, 0.5, 0.2437], ["C", 0.0, 0.8333, 0.2437], ["C", 0.0, 0.3333, 0.2437], ["H", 0.1667, 0.6667, 0.2681], ["H", 0.3333, 0.0, 0.2681], ["H", 0.1667, 0.1667, 0.2681], ["H", 0.3333, 0.5, 0.2681], ["H", 0.5, 0.8333, 0.2681], ["H", 0.5, 0.3333, 0.2681], ["H", 0.6667, 0.6667, 0.2681], ["H", 0.8333, 0.0, 0.2681], ["H", 0.6667, 0.1667, 0.2681], ["H", 0.8333, 0.5, 0.2681], ["H", 0.0, 0.8333, 0.2681], ["H", 0.0, 0.3333, 0.2681], ["O", 0.7841, 0.6216, 0.7886], ["O", 0.1574, 0.8426, 0.9623], ["Zr", 0.633, 0.6696, 0.9293], ["O", 0.118, 0.1319, 0.9155], ["Ta", 0.0086, 0.2022, 0.6904], ["Ta", 0.4539, 0.8408, 0.8819], ["O", 0.6398, 0.7995, 0.9632], ["Ta", 0.3116, 0.7289, 0.8036], ["O", 0.5042, 0.3558, 0.7731], ["O", 0.7679, 0.1019, 0.831], ["O", 0.8676, 0.9422, 0.7811], ["Zr", 0.4566, 0.1121, 0.6908], ["O", 0.3487, 0.1309, 0.8371], ["O", 0.1333, 0.9095, 0.8867], ["O", 0.6982, 0.5225, 0.9104], ["O", 0.8565, 0.1689, 0.6621], ["O", 0.4885, 0.858, 0.8384], ["O", 0.4639, 0.9891, 0.9042], ["O", 0.4902, 0.3118, 0.7149], ["O", 0.6534, 0.3297, 0.6626], ["Zr", 0.9938, 0.4724, 0.7449], ["O", 0.4939, 0.4929, 0.9622], ["O", 0.1393, 0.6416, 0.7227], ["O", 0.3684, 0.9214, 0.7804], ["O", 0.16, 0.1921, 0.7199], ["O", 0.156, 0.3183, 0.6617], ["O", 0.656, 0.8156, 0.6617], ["O", 0.7331, 0.7901, 0.8289], ["O", 0.6724, 0.0633, 0.7753], ["Ta", 0.9105, 0.0692, 0.9026], ["O", 0.9952, 0.3351, 0.7139], ["O", 0.9915, 0.6743, 0.9126], ["Ta", 0.8145, 0.2384, 0.7963], ["O", 0.9934, 0.2634, 0.8887], ["O", 0.8266, 0.66, 0.9623], ["O", 0.0065, 0.5255, 0.6614], ["O", 0.9309, 0.7113, 0.844], ["O", 0.155, 0.5844, 0.7815], ["Zr", 0.0279, 0.9889, 0.748], ["O", 0.9875, 0.0043, 0.6612], ["O", 0.2406, 0.1226, 0.7657], ["O", 0.1718, 0.8366, 0.6609], ["O", 0.3694, 0.4857, 0.7178], ["O", 0.7282, 0.0632, 0.8974], ["O", 0.3429, 0.1896, 0.9616], ["O", 0.5012, 0.0044, 0.6605], ["O", 0.614, 0.1116, 0.7209], ["O", 0.2569, 0.7157, 0.8828], ["O", 0.8054, 0.1464, 0.9596], ["O", 0.2053, 0.796, 0.8289], ["Ta", 0.1599, 0.3904, 0.8096], ["O", 0.9773, 0.3528, 0.8271], ["O", 0.0042, 0.9928, 0.9641], ["Zr", 0.8309, 0.8472, 0.6892], ["O", 0.0787, 0.9756, 0.826], ["O", 0.5132, 0.5112, 0.6624], ["Zr", 0.1795, 0.1044, 0.8639], ["O", 0.8528, 0.5186, 0.7157], ["Zr", 0.2535, 0.0036, 0.8019], ["Ta", 0.4984, 0.9471, 0.743], ["O", 0.2975, 0.5697, 0.8274], ["Ta", 0.8506, 0.507, 0.9347], ["O", 0.3567, 0.2165, 0.8964], ["Ta", 0.3389, 0.3171, 0.7437], ["Zr", 0.6413, 0.1425, 0.93], ["O", 0.3504, 0.6549, 0.662], ["Ta", 0.0757, 0.7091, 0.8688], ["O", 0.5061, 0.017, 0.9631], ["O", 0.9475, 0.0169, 0.8668], ["Ta", 0.9004, 0.8064, 0.8101], ["O", 0.4344, 0.4671, 0.9084], ["O", 0.6606, 0.6604, 0.7086], ["O", 0.1852, 0.2708, 0.8352], ["O", 0.6334, 0.2572, 0.8841], ["O", 0.9925, 0.2965, 0.7744], ["O", 0.3381, 0.1562, 0.6612], ["O", 0.3465, 0.9549, 0.7218], ["Zr", 0.6661, 0.9085, 0.8085], ["O", 0.8853, 0.02, 0.716], ["Zr", 0.0423, 0.882, 0.9309], ["Zr", 0.5456, 0.377, 0.8785], ["O", 0.9907, 0.5168, 0.9638], ["Ta", 0.6596, 0.4313, 0.7997], ["Zr", 0.0426, 0.6868, 0.6909], ["O", 0.9868, 0.837, 0.7147], ["Zr", 0.6702, 0.4765, 0.6945], ["O", 0.837, 0.3472, 0.9163], ["O", 0.9675, 0.5099, 0.8677], ["O", 0.0523, 0.8508, 0.7769], ["O", 0.8419, 0.8536, 0.9169], ["O", 0.5811, 0.4564, 0.836], ["O", 0.6801, 0.3391, 0.9616], ["Ta", 0.3081, 0.3029, 0.9329], ["O", 0.7151, 0.3109, 0.8238], ["O", 0.2722, 0.3915, 0.7742], ["O", 0.5414, 0.7511, 0.9015], ["O", 0.1883, 0.3392, 0.9608], ["Ta", 0.4738, 0.6444, 0.6922], ["O", 0.4888, 0.7783, 0.7807], ["Zr", 0.8411, 0.2899, 0.8678], ["O", 0.7986, 0.384, 0.7717], ["O", 0.5032, 0.802, 0.7179], ["O", 0.8373, 0.6693, 0.6627]]}, "definitions": "The barrier for holes is the channel's valence edge less the insulator's, and that for electrons is the insulator's conduction edge less the channel's. By our own rule, the glass's valence edge passes over one filled level for every 20 anions, which in oxides usually puts it 0.2 to 0.7 eV under the highest, and with nitrogen can put it further. Its conduction edge passes over up to as many empty levels that are spread over fewer than ten atoms.", "run_times": ["r²SCAN and HSE06 on the channel's crystal (8 atoms): 8 s on 16 vCPUs (Intel Xeon).", "melt, quench and vibrations of the glass with PET-MAD, 6 runs (104 atoms): 978 to 2,252 s each on 4 vCPUs (AMD EPYC, Intel Xeon).", "r²SCAN relaxation of the glass in the DFT code, 6 runs (104 atoms): 138 to 628 s each on 16 vCPUs (AMD EPYC, Intel Xeon).", "levels of the glass in the DFT code, once with HSE06 and twice with dielectric-dependent PBE0, 6 runs (104 atoms): 210 to 450 s each on 16 vCPUs (AMD EPYC).", "melt and quench of the insulator on the channel with PET-MAD, 10 runs (271 atoms): 586 to 1,545 s each on 16 vCPUs (AMD EPYC, Intel Xeon).", "r²SCAN relaxation of the stack in the DFT code, 10 runs (367 atoms): 159 to 639 s each on 16 vCPUs (AMD EPYC, Intel Xeon)."]}